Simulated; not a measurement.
{"formula": "C2H6BaN4O5", "space_group": "P2_1/c", "property": "Bader charges", "method": {"name": "r²SCAN+rVV10, with Bader's analysis of the density", "program": "our DFT code", "known_error": "In our tests on over 100 crystals, our DFT code's and VASP's mean charges of an element differed by 0.01 e in the median, and by about 0.3 e at most, in perchlorates, where our DFT code's match a calculation with all the electrons."}, "notes": ["Sites are numbered by element in the order of the structure's list, and are given only where an element's atoms differ by 0.05 e or more.", "A Bader charge is not an oxidation state: in a salt it's usually smaller, and in an alloy it also counts how the atoms share the space.", "Our own script averages the atoms' charges, and gives any maximum of the density on a bond between two like atoms of a non-metal or metalloid to those atoms.", "The remaining notes are on the crystal's structure and ground state.", "The gap in r²SCAN+rVV10 is typically 20 to 30% too narrow, by our tests."], "values": {"mean_charges_e": {"Ba": 1.7, "C": 1.38, "O": -1.27, "N": -0.46, "H": 0.63}, "charges_of_unlike_sites_e": {"C1": 1.76, "C2": 1.01, "N1": -0.76, "N2": -0.73, "N3": -0.17, "N4": -0.18}, "mean_basin_volumes_Å3": {"Ba": 24.0, "C": 5.7, "O": 17.0, "N": 13.3, "H": 1.9}}, "structure": {"cell": {"a": 6.457, "b": 11.475, "c": 10.033, "beta": 90.98}, "sites": [["Ba", "4e", 0.0888, 0.1905, 0.0801], ["C", "4e", 0.1283, 0.5995, 0.6932], ["C", "4e", 0.1871, 0.9567, 0.3214], ["O", "4e", 0.0322, 0.6944, 0.6966], ["O", "4e", 0.1769, 0.5475, 0.5866], ["O", "4e", 0.251, 0.5787, 0.2932], ["O", "4e", 0.4084, 0.1204, 0.9079], ["O", "4e", 0.4747, 0.2465, 0.6837], ["N", "4e", 0.1995, 0.5994, 0.9384], ["N", "4e", 0.2227, 0.0705, 0.3357], ["N", "4e", 0.244, 0.5163, 0.0268], ["N", "4e", 0.2561, 0.0853, 0.466], ["H", "4e", 0.2479, 0.557, 0.1974], ["H", "4e", 0.3043, 0.5086, 0.3388], ["H", "4e", 0.4288, 0.1709, 0.8295], ["H", "4e", 0.4306, 0.6862, 0.3017], ["H", "4e", 0.4564, 0.6987, 0.8819], ["H", "4e", 0.4522, 0.5936, 0.5689]], "relaxed_in": "r²SCAN+rVV10", "starting_structure": "a measured one from the Crystallography Open Database"}, "ground_state": {"method": "r²SCAN+rVV10", "program": "our DFT code", "energy_above_hull_meV_per_atom": 157, "magnetic_order": "none"}, "run_times": {"this_property": ["Our DFT code, r²SCAN+rVV10 single point with Bader charges (72 atoms, 60 k-points): 46 s on 16 vCPUs (AMD EPYC)."]}}